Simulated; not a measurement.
{"material": "amorphous SiO₂/largely crystalline HfO₂ with an oxide layer of 75% Be and 25% Sc", "family": "dipole layers between amorphous silica and largely crystalline hafnia", "design": {"dopant": "Sc", "codopant": "Be", "share": 75}, "added_cations_1e14_per_cm2": {"Be": 5.44, "Sc": 1.81}, "method": "Learned potentials made this structure. NEP89 quenched the two films, and PET-MAD relaxed them, and then, with every mass set to 25 u, melted the middle of the stack at 5000 K, held it at 3200 K for 4.5 ps, cooled it to 1400 K in 9 ps and then to 100 K, and relaxed it. r²SCAN at 500 eV (PAW, Γ point, dipole correction) then relaxed it for up to 12 steps, towards 0.12 eV/Å. Atoms tagged 0 stayed where the potentials put them, and those tagged 2 moved as one body. The undoped stacks' and crystalline oxides' values were calculated beforehand in the DFT code, with the same PAW files. A threshold shift is the vacuum step of a blank, which is the same stack with a layer of HfO₂, less this stack's.", "check_against_measurements": "This method missed its check: for six elements, differences between mean shifts were 0.32 V off, where 0.25 was allowed and predicting no change gives 0.44. That supports a large change's direction, and not its size. The other quantities are unchecked. No measured shift was compared for Be. Measured with Sc alone, in other stacks: −0.05 V for a whole film of its oxide, with fixed charge taken out (Adachi et al., ECS Transactions 11(4), 157, 2007).", "limits": "There is no silicon channel, gate metal or fixed charge, and the layer was put at the interface by hand. The potentials have no explicit long-range electrostatics. PET-MAD's energies favour large dipoles more than r²SCAN's do, so it probably exaggerates differences between layers. The slab's free faces can set its gap. The melt's height is fixed by an assumed volume for each oxide, which the added thickness mostly repeats.", "note": "This is one small glass. Its step scatters from glass to glass by 0.6 to 1.2 V, depending on the layer, so only the mean of many is a prediction. A state's shares are as the DFT code divides it among the atoms, and another division would give other shares.", "zero_of_the_shifts": "The blank only adds HfO₂ to HfO₂, which should shift nothing, yet its vacuum step lies 0.26 ± 0.05 V from that of the stack with no layer, for an unknown cause. So the zero of these shifts is unsure by about that much, and those from the blank were mostly more negative than the measured ones.", "threshold_shift_of_all_cells_V": {"mean": 0.051, "standard_error": 0.065, "cells": 128, "mean_from_the_stack_with_no_layer": 0.316}, "r2SCAN": {"vacuum_step_hafnia_less_silica_eV": -0.746, "slab_gap_eV": 4.304, "highest_filled_state_shares": {"O": 0.95, "Si": 0.0, "Hf": 0.05, "Be": 0.0, "Sc": 0.0}, "lowest_empty_state_shares": {"O": 0.44, "Si": 0.03, "Hf": 0.36, "Be": 0.03, "Sc": 0.14}, "threshold_shift_V": -1.084, "largest_force_left_eV_per_angstrom": 0.111, "dopants": {"Be": {"effective_coordination_number": 3.04, "oxygen_bond_angstrom": 1.566, "share_of_its_oxygens_on_Si": 0.69, "share_of_its_oxygens_on_Hf": 0.5}, "Sc": {"effective_coordination_number": 4.94, "oxygen_bond_angstrom": 2.087, "share_of_its_oxygens_on_Si": 0.36, "share_of_its_oxygens_on_Hf": 0.64}}, "Si_O_Si_bridges": 39, "oxygens_on_one_Si": 18, "O_O_bonds": 0}, "structure_from_the_learned_potentials": {"cell_angstrom": [10.5, 10.5, 28.0], "elements": "O O Si O O Si O O O O Si Si O Si O O Si Si Si O Si O O O Si Si O O O O Si Si O O O O Si O O O O O Si O Si Si O Si O O O O Si O O O O O O O O Si O Si Si Si O O Si O O O O O Hf O O O O O O Hf Hf Hf Hf O Hf Hf O O O O O O O Hf O Hf O O O O O O Hf O Hf Hf O O Hf O Hf O O O O O Hf Hf Hf O O Hf O O O Hf O O O Hf Hf O O Hf O O O O Hf Hf O O Be O O O O Be O Be O Sc Be Be Be O O Sc O", "tags": "10011100110111100111001010010100011010000001010000110001011001111111010121122121211112211111222221211221122211222122111111112222111221221211222211111111111111111", "positions_angstrom": [[7.201, 5.905, 11.212], [4.109, 6.675, 7.456], [1.584, 4.051, 7.979], [9.058, 9.887, 12.124], [6.286, 3.516, 10.63], [2.086, 3.013, 10.672], [2.352, 7.379, 5.703], [8.678, 5.124, 7.596], [3.284, 2.084, 10.077], [8.759, 3.434, 9.679], [1.629, 8.667, 6.423], [7.111, 6.854, 15.448], [0.08, 8.205, 13.263], [1.838, 8.685, 9.633], [6.473, 9.905, 12.231], [1.655, 8.47, 8.05], [7.398, 9.168, 8.512], [3.7, 6.91, 11.31], [7.736, 10.367, 11.361], [3.074, 6.084, 15.272], [3.836, 0.393, 6.281], [2.869, 3.189, 7.511], [3.841, 10.254, 12.694], [0.127, 3.354, 7.815], [4.955, 9.708, 11.718], [7.943, 5.652, 6.232], [7.91, 9.407, 5.412], [0.561, 8.822, 10.666], [6.96, 10.434, 7.592], [2.688, 7.392, 10.153], [5.672, 6.67, 7.876], [6.789, 10.482, 5.971], [5.194, 10.15, 5.731], [2.5, 10.126, 9.805], [5.286, 1.731, 14.625], [5.534, 3.272, 6.637], [0.057, 9.394, 12.083], [0.074, 8.82, 5.935], [6.182, 8.06, 8.571], [6.534, 6.389, 6.544], [7.602, 4.289, 5.36], [2.514, 9.981, 6.029], [3.943, 3.288, 6.282], [4.964, 10.497, 10.27], [9.007, 8.393, 6.138], [6.357, 0.673, 15.195], [3.984, 0.674, 7.886], [2.973, 6.073, 6.45], [8.116, 2.613, 7.263], [3.692, 1.853, 5.527], [0.876, 0.033, 12.976], [1.774, 4.189, 9.604], [9.042, 3.619, 8.111], [3.614, 4.779, 5.628], [7.008, 1.477, 5.327], [4.513, 5.462, 11.127], [8.846, 6.849, 5.585], [4.259, 4.226, 13.952], [7.942, 7.742, 14.404], [8.65, 8.45, 7.736], [5.913, 5.393, 8.844], [3.708, 0.644, 9.476], [10.268, 10.042, 15.348], [7.824, 3.015, 10.955], [4.458, 5.261, 15.271], [6.048, 5.113, 10.45], [6.728, 7.836, 16.729], [7.788, 1.43, 11.102], [7.038, 2.917, 6.097], [7.827, 9.583, 9.964], [1.665, 5.462, 7.201], [7.818, 0.749, 14.57], [0.552, 6.009, 22.667], [9.284, 7.758, 17.116], [1.168, 2.106, 13.213], [8.192, 7.75, 20.658], [5.471, 0.755, 20.853], [9.802, 4.224, 17.048], [8.236, 2.498, 22.612], [5.685, 6.232, 14.908], [0.546, 2.509, 22.672], [5.278, 9.358, 17.181], [3.008, 7.518, 18.511], [0.136, 6.196, 17.357], [1.792, 7.037, 14.251], [0.544, 9.512, 22.673], [6.944, 4.25, 22.24], [7.818, 7.703, 18.543], [6.689, 9.462, 18.72], [4.187, 2.465, 19.026], [3.907, 9.526, 18.973], [4.469, 4.372, 16.616], [8.192, 4.248, 20.654], [8.236, 9.495, 22.618], [5.471, 4.255, 20.85], [1.694, 7.76, 22.244], [0.221, 0.757, 20.856], [2.995, 0.918, 18.446], [2.942, 7.766, 20.657], [4.219, 5.99, 19.074], [2.836, 6.335, 12.596], [8.192, 0.747, 20.66], [5.471, 7.758, 20.852], [7.048, 2.683, 18.516], [3.448, 4.249, 18.338], [0.219, 7.76, 20.857], [4.356, 2.506, 21.139], [6.942, 7.75, 22.243], [9.127, 0.913, 16.937], [7.967, 5.495, 15.831], [1.692, 0.76, 22.247], [8.241, 5.994, 22.613], [9.607, 2.504, 21.141], [6.491, 0.657, 16.846], [5.795, 2.503, 22.667], [2.987, 9.511, 22.617], [9.264, 5.903, 13.121], [1.077, 0.512, 17.967], [8.083, 4.341, 18.538], [10.39, 9.498, 17.337], [0.122, 2.378, 17.362], [2.786, 1.888, 14.305], [2.015, 2.84, 17.734], [7.74, 0.828, 18.515], [2.943, 4.258, 20.654], [2.992, 6.01, 22.608], [2.99, 2.513, 22.616], [9.609, 6.004, 21.141], [2.128, 8.921, 14.726], [4.045, 7.856, 16.952], [0.835, 2.151, 11.218], [9.605, 9.507, 21.144], [6.941, 0.75, 22.244], [3.723, 0.287, 16.736], [5.799, 6.004, 22.664], [4.359, 6.007, 21.135], [6.958, 5.908, 18.616], [0.221, 4.255, 20.856], [9.495, 6.002, 19.026], [9.247, 9.6, 18.979], [1.697, 4.257, 22.242], [4.355, 9.507, 21.142], [5.794, 9.503, 22.67], [2.942, 0.764, 20.66], [9.013, 0.454, 15.396], [8.381, 3.745, 12.274], [0.341, 6.102, 15.281], [1.912, 5.652, 18.092], [10.488, 2.854, 14.611], [9.133, 7.35, 13.603], [1.229, 8.059, 17.681], [4.154, 2.674, 14.329], [5.497, 9.75, 15.08], [3.634, 10.481, 14.641], [8.262, 5.281, 12.13], [0.755, 9.565, 14.303], [3.528, 4.73, 12.605], [9.584, 2.473, 19.013], [4.747, 8.083, 11.552], [9.412, 4.653, 14.71], [2.504, 3.642, 12.148]]}, "structure_after_r2SCAN": {"cell_angstrom": [10.5, 10.5, 28.0], "elements": "O O Si O O Si O O O O Si Si O Si O O Si Si Si O Si O O O Si Si O O O O Si Si O O O O Si O O O O O Si O Si Si O Si O O O O Si O O O O O O O O Si O Si Si Si O O Si O O O O O Hf O O O O O O Hf Hf Hf Hf O Hf Hf O O O O O O O Hf O Hf O O O O O O Hf O Hf Hf O O Hf O Hf O O O O O Hf Hf Hf O O Hf O O O Hf O O O Hf Hf O O Hf O O O O Hf Hf O O Be O O O O Be O Be O Sc Be Be Be O O Sc O", "tags": "10011100110111100111001010010100011010000001010000110001011001111111010121122121211112211111222221211221122211222122111111112222111221221211222211111111111111111", "positions_angstrom": [[7.341, 5.913, 11.165], [4.109, 6.675, 7.456], [1.584, 4.051, 7.979], [9.202, 9.89, 12.07], [6.369, 3.533, 10.668], [2.175, 3.075, 10.665], [2.352, 7.379, 5.703], [8.678, 5.124, 7.596], [3.332, 2.099, 10.062], [8.799, 3.472, 9.68], [1.629, 8.667, 6.423], [7.385, 6.97, 15.374], [0.31, 8.268, 13.224], [1.924, 8.683, 9.611], [6.602, 9.952, 12.206], [1.655, 8.47, 8.05], [7.398, 9.168, 8.512], [3.836, 6.961, 11.256], [7.87, 10.388, 11.339], [3.38, 6.238, 15.191], [3.836, 0.393, 6.281], [2.869, 3.189, 7.511], [3.996, 10.301, 12.663], [0.127, 3.354, 7.815], [5.093, 9.756, 11.676], [7.943, 5.652, 6.232], [7.91, 9.407, 5.412], [0.648, 8.793, 10.627], [6.96, 10.434, 7.592], [2.825, 7.411, 10.088], [5.672, 6.67, 7.876], [6.789, 10.482, 5.971], [5.194, 10.15, 5.731], [2.581, 10.12, 9.823], [5.581, 1.874, 14.514], [5.534, 3.272, 6.637], [0.208, 9.434, 12.035], [0.074, 8.82, 5.935], [6.182, 8.06, 8.571], [6.534, 6.389, 6.544], [7.602, 4.289, 5.36], [2.514, 9.981, 6.029], [3.943, 3.288, 6.282], [5.062, 10.54, 10.228], [9.007, 8.393, 6.138], [6.685, 0.856, 15.101], [3.984, 0.674, 7.886], [2.973, 6.073, 6.45], [8.116, 2.613, 7.263], [3.692, 1.853, 5.527], [1.073, 0.086, 12.849], [1.822, 4.228, 9.589], [9.042, 3.619, 8.111], [3.614, 4.779, 5.628], [7.008, 1.477, 5.327], [4.642, 5.506, 11.123], [8.846, 6.849, 5.585], [4.488, 4.337, 13.861], [8.212, 7.848, 14.321], [8.65, 8.45, 7.736], [5.913, 5.393, 8.844], [3.766, 0.657, 9.48], [10.554, 10.212, 15.222], [7.916, 3.04, 10.986], [4.749, 5.387, 15.157], [6.16, 5.127, 10.442], [7.061, 7.948, 16.667], [7.927, 1.451, 11.087], [7.038, 2.917, 6.097], [7.881, 9.595, 9.944], [1.665, 5.462, 7.201], [8.143, 0.965, 14.467], [1.002, 6.197, 22.546], [9.666, 7.929, 16.986], [1.387, 2.146, 13.213], [8.642, 7.938, 20.538], [5.922, 0.943, 20.733], [10.163, 4.418, 16.935], [8.687, 2.686, 22.492], [5.974, 6.361, 14.786], [0.997, 2.697, 22.551], [5.68, 9.532, 17.109], [3.403, 7.701, 18.392], [0.534, 6.38, 17.267], [2.068, 7.176, 14.204], [0.995, 9.7, 22.553], [7.394, 4.438, 22.119], [8.23, 7.874, 18.442], [7.117, 9.642, 18.621], [4.59, 2.648, 18.908], [4.333, 9.708, 18.863], [4.811, 4.508, 16.499], [8.642, 4.435, 20.534], [8.686, 9.683, 22.498], [5.921, 4.443, 20.729], [2.144, 7.948, 22.124], [0.672, 0.945, 20.735], [3.374, 1.117, 18.346], [3.392, 7.954, 20.537], [4.627, 6.18, 18.944], [2.969, 6.408, 12.536], [8.642, 0.934, 20.539], [5.921, 7.946, 20.731], [7.45, 2.86, 18.441], [3.832, 4.431, 18.249], [0.67, 7.947, 20.737], [4.806, 2.693, 21.018], [7.393, 7.938, 22.122], [9.493, 1.105, 16.832], [8.223, 5.605, 15.785], [2.142, 0.948, 22.127], [8.691, 6.182, 22.492], [10.058, 2.692, 21.021], [6.858, 0.844, 16.748], [6.245, 2.691, 22.546], [3.438, 9.699, 22.497], [9.45, 5.946, 13.069], [1.474, 0.694, 17.784], [8.486, 4.514, 18.43], [10.774, 9.672, 17.203], [0.516, 2.557, 17.206], [3.057, 1.968, 14.229], [2.39, 3.026, 17.657], [8.144, 1.013, 18.417], [3.393, 4.446, 20.533], [3.443, 6.198, 22.488], [3.44, 2.701, 22.495], [10.06, 6.192, 21.02], [2.378, 9.067, 14.673], [4.399, 8.069, 16.82], [0.914, 2.264, 11.254], [10.056, 9.694, 21.024], [7.391, 0.938, 22.124], [4.111, 0.472, 16.658], [6.249, 6.191, 22.543], [4.81, 6.194, 21.015], [7.381, 6.089, 18.582], [0.672, 4.442, 20.735], [9.915, 6.186, 18.914], [9.684, 9.784, 18.862], [2.147, 4.445, 22.122], [4.805, 9.695, 21.022], [6.244, 9.691, 22.55], [3.392, 0.952, 20.54], [9.34, 0.671, 15.304], [8.486, 3.776, 12.288], [0.62, 6.219, 15.18], [2.312, 5.84, 17.984], [10.785, 2.904, 14.684], [9.397, 7.399, 13.549], [1.611, 8.232, 17.562], [4.415, 2.78, 14.234], [5.852, 9.916, 15.002], [3.95, 10.586, 14.619], [8.408, 5.315, 12.12], [1.016, 9.669, 14.199], [3.712, 4.796, 12.535], [10.007, 2.673, 18.883], [4.879, 8.133, 11.496], [9.671, 4.755, 14.709], [2.68, 3.699, 12.111]]}, "run_times": ["melt and quench of 2 cells with the learned potential PET-MAD, 64 runs (161 atoms): 1,920 to 4,810 s each on 4 vCPUs (AMD EPYC, Intel Xeon).", "r²SCAN relaxation, 128 runs (161 atoms): 111 to 1,269 s each on 16 vCPUs (AMD EPYC, Intel Xeon).", "HSE06 single point, 4 runs (161 atoms): 605 to 812 s each on 16 vCPUs (AMD EPYC, Intel Xeon)."]}